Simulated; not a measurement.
{"formula": "ZrMo2O8", "space_group": "P-3m1", "property": "refractive index and optical absorption", "method": {"name": "r²SCAN+rVV10 by independent particles, moved to HSE06's gap, without excitons, local fields, phonons or spin–orbit coupling", "program": "dft", "known_error": "In our tests on 54 crystals with direct gaps over 1.2 eV, it missed the refractive index measured below the gap by 3% on average, while Abbe numbers were about a quarter too high, and absorption near the edge was often only half the measured."}, "notes": ["Local fields would lower the index and the absorption most for light polarised perpendicular to its layers. In our tests on four layered semiconductors, that index less the one within the layers was 0.2 to 0.6 too high, so a large birefringence may be half the real one, and a small one many times too small or of the wrong sign.", "The onsets share the error of HSE06's gap. In our tests on 35 oxides of early transition metals to which it gave over 4 eV, HSE06's gap was always wider than the measured one, mostly an edge of absorption, by 1.0 eV on average.", "The remaining notes are on the crystal's structure and ground state.", "In a wide-gap oxide of Ti, V, Nb, Ta, Mo or W, the gap in r²SCAN+rVV10 is typically 0 to 15% below the measured edge of absorption, by our tests."], "caution": "The crystal's structure or ground state is in some doubt; see the notes after the results.", "structure": {"cell": {"a": 5.923, "c": 5.526}, "sites": [["Zr", "1a", 0, 0, 0], ["Mo", "2d", "1/3", "2/3", 0.3111], ["O", "2d", "1/3", "2/3", 0.6189], ["O", "6i", 0.1677, 0.8323, 0.2109]], "relaxed_in": "r²SCAN+rVV10", "starting_structure": "a calculated one from the Materials Project"}, "values": {"refractive_index_at_long_wavelengths": 2.05, "electronic_permittivity": 4.18, "refractive_index_at_589_nm": 2.1, "refractive_index_at_589_nm_by_polarisation": {"across c": 2.09, "along c": 2.13}, "birefringence_at_long_wavelengths": 0.033, "birefringence_at_589_nm": 0.035, "abbe_number": 25, "onset_of_direct_absorption_at_1_per_μm_eV": 4.72, "onset_above_band_gap_eV": 0.1, "onset_of_direct_absorption_at_10_per_μm_eV": 5.06, "direct_absorption_at_589_nm_per_μm": 0, "efficiency_of_an_ideal_solar_cell_0.5_μm_thick_by_direct_absorption_percent": 0.0}, "ground_state": {"method": "r²SCAN+rVV10", "program": "dft", "energy_above_hull_meV_per_atom": 33, "magnetic_order": "none"}, "notes_on_the_results": {"notes": ["Every transition is moved up by 1.01 eV, which makes the least direct gap 4.69 eV, as in HSE06. The band gap in HSE06 is 4.62 eV, and without phonons nothing is absorbed between the two.", "The transition across r²SCAN+rVV10's least direct gap, at Γ, is weak: its Kane energy 2|p|²/m is 0.69 eV, as a mean over polarisations (0.00 across c and 2.1 along c). Several states lie at each end, and the Kane energy is summed over those at one end. The first transition at that point whose mean Kane energy is 1 eV or more lies 0.58 eV higher.", "Some polarisation reaches 1 per μm at 4.69 eV, and at 4.81 eV all of them do, a spread of 0.12 eV. By axis, it is first reached at 4.81 eV across c and 4.69 eV along c.", "Up to 12 eV, the mean ε₂, smoothed, has peaks of 10 at 6.0 eV and 4.6 at 8.6 eV.", "The remaining notes are on the crystal's structure and ground state.", "The crystal lies 33 meV per atom above another structure of this formula, a measured one (COD 1540280) in space group C2/c."]}, "run_times": {"this_property": ["HSE06 single point with band energies (11 atoms, 48 k-points, bands at 1 k-point): 18 s on 16 vCPUs (AMD EPYC).", "r²SCAN+rVV10 single point with independent-particle optics, 2 runs (11 atoms, 5×5×5 k-mesh): 22 s (1 k-point for the optics, 36 empty bands) and 5.5 min (51 empty bands) on 4 vCPUs.", "Together these used 28 vCPU-minutes."]}}